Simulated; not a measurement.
{"material": "amorphous SiO₂/largely crystalline HfO₂ with an oxide layer of 75% Na and 25% Ti", "family": "dipole layers between amorphous silica and largely crystalline hafnia", "design": {"dopant": "Ti", "codopant": "Na", "share": 75}, "added_cations_1e14_per_cm2": {"Na": 5.44, "Ti": 1.81}, "method": "Learned potentials made this structure. NEP89 quenched the two films, and PET-MAD relaxed them, and then, with every mass set to 25 u, melted the middle of the stack at 5000 K, held it at 3200 K for 4.5 ps, cooled it to 1400 K in 9 ps and then to 100 K, and relaxed it. r²SCAN at 500 eV (PAW, Γ point, dipole correction) then relaxed it for up to 12 steps, towards 0.12 eV/Å. Atoms tagged 0 stayed where the potentials put them, and those tagged 2 moved as one body. The undoped stacks' and crystalline oxides' values were calculated beforehand in the DFT code, with the same PAW files. A threshold shift is the vacuum step of a blank, which is the same stack with a layer of HfO₂, less this stack's.", "check_against_measurements": "This method missed its check: for six elements, differences between mean shifts were 0.32 V off, where 0.25 was allowed and predicting no change gives 0.44. That supports a large change's direction, and not its size. The other quantities are unchecked. No measured shift was compared for Na. Measured with Ti alone, in other stacks: about +0.25 V for 1 nm of its oxide (Maeng et al., Applied Physics Letters 96, 082905, 2010).", "limits": "There is no silicon channel, gate metal or fixed charge, and the layer was put at the interface by hand. The potentials have no explicit long-range electrostatics. PET-MAD's energies favour large dipoles more than r²SCAN's do, so it probably exaggerates differences between layers. The slab's free faces can set its gap. The melt's height is fixed by an assumed volume for each oxide, which the added thickness mostly repeats.", "note": "This is one small glass. Its step scatters from glass to glass by 0.6 to 1.2 V, depending on the layer, so only the mean of many is a prediction. A state's shares are as the DFT code divides it among the atoms, and another division would give other shares.", "zero_of_the_shifts": "The blank only adds HfO₂ to HfO₂, which should shift nothing, yet its vacuum step lies 0.26 ± 0.05 V from that of the stack with no layer, for an unknown cause. So the zero of these shifts is unsure by about that much, and those from the blank were mostly more negative than the measured ones.", "threshold_shift_of_all_cells_V": {"mean": -1.309, "standard_error": 0.075, "cells": 128, "mean_from_the_stack_with_no_layer": -1.045}, "r2SCAN": {"vacuum_step_hafnia_less_silica_eV": -1.074, "slab_gap_eV": 3.001, "highest_filled_state_shares": {"O": 0.94, "Si": 0.04, "Hf": 0.0, "Na": 0.02, "Ti": 0.0}, "lowest_empty_state_shares": {"O": 0.19, "Si": 0.01, "Hf": 0.03, "Na": 0.0, "Ti": 0.78}, "threshold_shift_V": -0.514, "largest_force_left_eV_per_angstrom": 0.083, "dopants": {"Na": {"effective_coordination_number": 3.71, "oxygen_bond_angstrom": 2.324, "share_of_its_oxygens_on_Si": 0.67, "share_of_its_oxygens_on_Hf": 0.38}, "Ti": {"effective_coordination_number": 4.66, "oxygen_bond_angstrom": 1.889, "share_of_its_oxygens_on_Si": 0.22, "share_of_its_oxygens_on_Hf": 0.67}}, "Si_O_Si_bridges": 42, "oxygens_on_one_Si": 12, "O_O_bonds": 0}, "structure_from_the_learned_potentials": {"cell_angstrom": [10.5, 10.5, 28.0], "elements": "O Si O O Si O O O O O O O Si Si O O Si Si O O Si O O O O O O Si Si O Si Si O Si Si Si O Si O O O Si Si O O O O O Si Si O O Si Si O O O O O O Si O O O O Si O O O O Si O O O O Hf O O Hf O O O O O O O Hf O O O O O O Hf O O O O Hf O O O Hf Hf O O Hf Hf O O O O O O O O Hf O Hf O Hf Hf O Hf O Hf O Hf O Hf Hf O Hf O O Hf O Hf Hf O O Hf O Hf O Na Na Ti Ti O Na O O O O Na O Na Na", "tags": "111010100010011100000100100111111011000101011111000100100001010010110010122222112211112221212122112212111122211111121222122221212111212122211211111111111111111", "positions_angstrom": [[1.938, 6.113, 11.616], [1.768, 7.68, 11.465], [9.962, 2.113, 11.066], [10.174, 3.996, 5.061], [7.027, 2.231, 13.495], [6.128, 1.006, 5.539], [5.584, 1.757, 9.852], [4.032, 7.667, 8.162], [0.287, 7.834, 7.376], [8.171, 8.088, 7.726], [4.836, 10.282, 12.721], [9.475, 1.37, 5.452], [5.433, 10.312, 6.433], [2.164, 4.927, 12.726], [9.753, 8.38, 9.692], [9.15, 10.146, 11.473], [9.619, 8.668, 8.126], [2.504, 10.096, 6.694], [2.319, 4.42, 5.439], [2.261, 8.677, 5.892], [0.765, 8.012, 5.832], [6.807, 6.745, 9.808], [1.303, 0.606, 6.322], [10.314, 9.224, 5.221], [8.232, 7.599, 11.772], [5.412, 8.695, 6.115], [7.575, 3.194, 5.363], [5.453, 7.026, 18.408], [4.382, 9.042, 11.828], [1.741, 5.442, 14.176], [6.763, 6.958, 11.419], [8.67, 1.144, 11.003], [10.484, 4.202, 9.584], [4.936, 7.294, 6.858], [5.35, 4.684, 13.208], [10.338, 3.722, 11.2], [6.409, 2.52, 7.665], [6.594, 1.3, 8.726], [6.242, 6.45, 7.305], [1.375, 3.709, 11.943], [8.523, 5.543, 8.285], [9.411, 8.59, 11.249], [10.264, 0.127, 6.106], [8.053, 1.067, 9.492], [8.066, 5.291, 16.533], [2.299, 6.717, 16.652], [6.38, 5.655, 12.336], [5.557, 7.946, 11.814], [9.132, 2.937, 5.769], [0.816, 5.0, 5.693], [6.099, 10.469, 7.916], [2.072, 7.859, 9.88], [6.217, 2.586, 6.04], [9.75, 4.507, 8.158], [10.279, 4.345, 15.467], [9.269, 3.171, 7.373], [0.504, 5.069, 7.291], [4.152, 6.164, 5.981], [0.719, 6.55, 5.129], [4.167, 9.409, 10.254], [3.755, 4.588, 6.212], [5.826, 3.165, 12.863], [2.544, 9.824, 8.286], [3.454, 4.271, 7.776], [0.33, 8.233, 12.002], [7.463, 6.754, 8.298], [3.801, 4.666, 12.673], [7.641, 1.535, 12.182], [3.888, 0.28, 6.292], [4.923, 3.544, 5.713], [3.26, 8.692, 9.135], [9.679, 10.195, 7.568], [1.434, 0.963, 18.591], [2.714, 2.436, 20.919], [10.488, 2.428, 21.114], [4.118, 7.677, 21.409], [2.746, 0.679, 22.87], [7.998, 0.68, 22.871], [8.213, 2.23, 18.703], [9.048, 4.056, 19.247], [10.482, 5.924, 21.118], [7.992, 4.178, 22.885], [4.476, 3.531, 17.444], [6.92, 0.593, 18.581], [2.149, 4.196, 18.919], [0.134, 5.85, 17.649], [9.365, 4.174, 21.41], [2.742, 4.176, 22.88], [0.307, 0.673, 22.929], [9.55, 2.119, 17.047], [2.705, 5.922, 20.922], [6.505, 5.774, 18.568], [7.955, 5.922, 20.924], [5.886, 4.747, 16.774], [7.965, 2.438, 20.924], [10.489, 9.422, 21.11], [9.312, 0.65, 19.354], [6.174, 8.441, 18.775], [1.456, 2.427, 22.502], [7.995, 7.675, 22.875], [10.404, 9.53, 17.63], [5.553, 7.682, 22.939], [9.149, 8.974, 15.424], [5.87, 9.699, 14.455], [2.258, 2.071, 16.481], [10.085, 0.131, 14.993], [4.118, 4.178, 21.409], [6.707, 2.43, 22.506], [5.234, 9.427, 21.118], [1.151, 7.634, 19.486], [7.165, 3.114, 17.193], [2.013, 9.771, 15.706], [8.969, 7.635, 19.253], [5.056, 6.805, 16.848], [3.256, 9.173, 18.086], [0.303, 7.676, 22.934], [2.869, 2.482, 18.36], [5.558, 0.678, 22.932], [9.37, 7.673, 21.406], [5.551, 4.178, 22.938], [8.387, 9.459, 18.683], [4.124, 0.68, 21.406], [2.743, 7.675, 22.877], [6.702, 5.928, 22.51], [5.239, 2.431, 21.117], [5.191, 10.158, 18.248], [5.231, 5.93, 21.123], [1.542, 9.49, 19.067], [2.712, 9.426, 20.921], [2.081, 6.144, 18.68], [8.717, 5.819, 18.43], [6.297, 1.204, 14.495], [1.455, 9.423, 22.502], [7.83, 9.133, 16.831], [7.964, 9.426, 20.922], [0.739, 0.751, 16.583], [0.301, 4.174, 22.936], [9.375, 0.675, 21.404], [6.705, 9.427, 22.504], [4.119, 0.984, 19.232], [4.957, 10.086, 16.294], [1.451, 5.922, 22.506], [4.462, 8.288, 14.489], [3.378, 8.414, 16.11], [2.864, 8.552, 12.286], [4.381, 2.062, 15.563], [4.539, 1.732, 11.626], [0.708, 5.922, 15.756], [8.777, 3.516, 15.99], [9.335, 4.65, 11.931], [8.749, 5.666, 13.699], [8.057, 3.138, 14.357], [7.642, 8.924, 14.157], [10.151, 7.239, 15.117], [4.042, 6.989, 19.207], [1.277, 9.967, 13.55], [5.498, 4.838, 14.797], [2.052, 5.385, 9.034], [5.118, 3.782, 9.047]]}, "structure_after_r2SCAN": {"cell_angstrom": [10.5, 10.5, 28.0], "elements": "O Si O O Si O O O O O O O Si Si O O Si Si O O Si O O O O O O Si Si O Si Si O Si Si Si O Si O O O Si Si O O O O O Si Si O O Si Si O O O O O O Si O O O O Si O O O O Si O O O O Hf O O Hf O O O O O O O Hf O O O O O O Hf O O O O Hf O O O Hf Hf O O Hf Hf O O O O O O O O Hf O Hf O Hf Hf O Hf O Hf O Hf O Hf Hf O Hf O O Hf O Hf Hf O O Hf O Hf O Na Na Ti Ti O Na O O O O Na O Na Na", "tags": "111010100010011100000100100111111011000101011111000100100001010010110010122222112211112221212122112212111122211111121222122221212111212122211211111111111111111", "positions_angstrom": [[1.897, 6.071, 11.551], [1.776, 7.648, 11.44], [9.986, 2.08, 11.014], [10.174, 3.996, 5.061], [7.014, 2.222, 13.403], [6.128, 1.006, 5.539], [5.586, 1.743, 9.853], [4.032, 7.667, 8.162], [0.287, 7.834, 7.376], [8.171, 8.088, 7.726], [4.784, 10.305, 12.715], [9.475, 1.37, 5.452], [5.433, 10.312, 6.433], [2.172, 4.888, 12.649], [9.774, 8.353, 9.68], [9.16, 10.121, 11.426], [9.619, 8.668, 8.126], [2.504, 10.096, 6.694], [2.319, 4.42, 5.439], [2.261, 8.677, 5.892], [0.765, 8.012, 5.832], [6.797, 6.779, 9.789], [1.303, 0.606, 6.322], [10.314, 9.224, 5.221], [8.276, 7.544, 11.745], [5.412, 8.695, 6.115], [7.575, 3.194, 5.363], [5.456, 6.986, 18.277], [4.39, 9.033, 11.835], [1.783, 5.397, 14.104], [6.784, 6.971, 11.397], [8.689, 1.119, 10.959], [10.488, 4.192, 9.571], [4.936, 7.294, 6.858], [5.346, 4.65, 13.094], [10.35, 3.685, 11.173], [6.409, 2.52, 7.665], [6.594, 1.3, 8.726], [6.242, 6.45, 7.305], [1.394, 3.651, 11.893], [8.523, 5.543, 8.285], [9.429, 8.566, 11.232], [10.264, 0.127, 6.106], [8.061, 1.061, 9.456], [8.064, 5.273, 16.401], [2.283, 6.722, 16.543], [6.363, 5.647, 12.252], [5.637, 8.015, 11.813], [9.132, 2.937, 5.769], [0.816, 5.0, 5.693], [6.099, 10.469, 7.916], [2.071, 7.85, 9.862], [6.217, 2.586, 6.04], [9.75, 4.507, 8.158], [10.286, 4.316, 15.359], [9.269, 3.171, 7.373], [0.504, 5.069, 7.291], [4.152, 6.164, 5.981], [0.719, 6.55, 5.129], [4.157, 9.395, 10.262], [3.755, 4.588, 6.212], [5.813, 3.133, 12.738], [2.544, 9.824, 8.286], [3.454, 4.271, 7.776], [0.353, 8.232, 11.984], [7.463, 6.754, 8.298], [3.806, 4.646, 12.543], [7.663, 1.506, 12.13], [3.888, 0.28, 6.292], [4.923, 3.544, 5.713], [3.258, 8.69, 9.133], [9.679, 10.195, 7.568], [1.45, 0.92, 18.429], [2.689, 2.403, 20.769], [10.463, 2.394, 20.964], [4.093, 7.644, 21.259], [2.721, 0.646, 22.72], [7.973, 0.646, 22.72], [8.218, 2.189, 18.563], [9.046, 4.021, 19.109], [10.457, 5.891, 20.968], [7.967, 4.145, 22.734], [4.503, 3.465, 17.308], [6.914, 0.561, 18.441], [2.196, 4.169, 18.773], [0.138, 5.806, 17.541], [9.34, 4.141, 21.259], [2.717, 4.143, 22.729], [0.282, 0.64, 22.778], [9.544, 2.079, 16.91], [2.681, 5.889, 20.772], [6.501, 5.73, 18.44], [7.93, 5.889, 20.774], [5.889, 4.708, 16.648], [7.94, 2.405, 20.773], [10.464, 9.389, 20.96], [9.318, 0.609, 19.201], [6.187, 8.394, 18.637], [1.431, 2.394, 22.351], [7.97, 7.642, 22.724], [10.394, 9.492, 17.46], [5.529, 7.649, 22.789], [9.185, 8.957, 15.312], [5.924, 9.685, 14.386], [2.243, 2.07, 16.328], [10.102, 0.116, 14.852], [4.093, 4.145, 21.258], [6.682, 2.397, 22.356], [5.21, 9.394, 20.967], [1.143, 7.603, 19.367], [7.187, 3.102, 17.079], [2.051, 9.762, 15.555], [8.962, 7.603, 19.098], [5.058, 6.764, 16.721], [3.245, 9.133, 17.96], [0.279, 7.642, 22.784], [2.878, 2.448, 18.208], [5.533, 0.645, 22.781], [9.345, 7.64, 21.256], [5.526, 4.145, 22.788], [8.374, 9.424, 18.523], [4.099, 0.647, 21.255], [2.718, 7.642, 22.726], [6.677, 5.894, 22.359], [5.214, 2.398, 20.966], [5.185, 10.114, 18.141], [5.206, 5.897, 20.973], [1.522, 9.446, 18.925], [2.688, 9.392, 20.771], [2.068, 6.118, 18.558], [8.705, 5.778, 18.302], [6.307, 1.201, 14.423], [1.43, 9.39, 22.351], [7.809, 9.128, 16.67], [7.94, 9.392, 20.772], [0.746, 0.731, 16.441], [0.276, 4.141, 22.785], [9.35, 0.641, 21.254], [6.68, 9.394, 22.353], [4.117, 0.955, 19.094], [4.967, 10.06, 16.194], [1.426, 5.889, 22.355], [4.546, 8.248, 14.399], [3.394, 8.396, 15.982], [2.89, 8.476, 12.28], [4.344, 2.02, 15.406], [4.418, 1.711, 11.563], [0.715, 5.898, 15.654], [8.787, 3.487, 15.867], [9.358, 4.609, 11.918], [8.721, 5.64, 13.663], [8.033, 3.168, 14.232], [7.706, 8.942, 14.019], [10.154, 7.2, 15.004], [4.04, 6.965, 19.069], [1.297, 9.985, 13.427], [5.486, 4.79, 14.68], [2.036, 5.382, 9.026], [5.104, 3.763, 9.065]]}, "run_times": ["melt and quench of 2 cells with the learned potential PET-MAD, 64 runs (159 atoms): 2,550 to 6,234 s each on 4 vCPUs (AMD EPYC, Intel Xeon).", "r²SCAN relaxation, 128 runs (159 atoms): 99 to 938 s each on 16 vCPUs (AMD EPYC, Intel Xeon).", "HSE06 single point, 4 runs (159 atoms): 542 to 815 s each on 16 vCPUs (AMD EPYC, Intel Xeon)."]}